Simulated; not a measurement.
{"formula": "KCu4AsS4", "space_group": "P2_1", "property": "an insulator's quasiparticle gap, with spin–orbit coupling", "method": {"name": "G₀W₀ with spin–orbit coupling, starting from the crystal as relaxed in r²SCAN", "program": "dft", "run_in": "G₀W₀ with spin–orbit coupling", "as_run": ["G₀W₀ from r²SCAN, by the DFT code, on the structure that r²SCAN relaxed in the DFT code, with the screening's full dependence on frequency and without phonons. Each band edge is then moved as spin–orbit coupling moves it in r²SCAN."], "by_quantity": ["band gap, least direct gap: G₀W₀ from r²SCAN, plus r²SCAN's shift by spin–orbit coupling"], "in_general": "One step of many-body perturbation theory corrects the band edges, usually r²SCAN's. With elements beyond Ni, each then moves as spin–orbit coupling moves it in r²SCAN. Excitons and phonons are left out. On 23 heavy-atom crystals it missed measured gaps by 0.2 eV on average and 0.9 at worst, mostly too wide. Beyond those, CsF's was 0.8 too narrow. Those tests extrapolated the basis, where this calculation takes the DFT code's correction for it, and their errors needn't hold where compact d or f levels form a band edge. The DFT code calculates the quasiparticle levels, and r²SCAN's with and without the coupling. Our own scripts extrapolate the first in k-points, apply the DFT code's correction for the incomplete basis, interpolate them onto the crystal's denser bands, and add the coupling's effect.", "caveats": ["No parameter was fitted to measurement, but r²SCAN is G₀W₀'s usual start here because it came nearest to measured gaps in tests, which may have included this crystal."]}, "notes": ["G₀W₀ from r²SCAN, by the DFT code, on the structure that r²SCAN relaxed in the DFT code, with the screening's full dependence on frequency and without phonons. Each band edge is then moved as spin–orbit coupling moves it in r²SCAN."], "caution": "Some of these results are doubtful; see the notes after them.", "structure": {"cell": {"a": 6.498, "b": 6.388, "c": 9.571, "beta": 102.97}, "sites": [["K", "2a", 0.1749, 0, 0.1363], ["Cu", "2a", 0.1347, 0.4907, 0.3889], ["Cu", "2a", 0.2065, 0.143, 0.5462], ["Cu", "2a", 0.4242, 0.1156, 0.8739], ["Cu", "2a", 0.48, 0.8543, 0.514], ["As", "2a", 0.3014, 0.6392, 0.7474], ["S", "2a", 0.0375, 0.4421, 0.6017], ["S", "2a", 0.1138, 0.9059, 0.8082], ["S", "2a", 0.3438, 0.4379, 0.9481], ["S", "2a", 0.4391, 0.622, 0.341]], "relaxed_in": "r²SCAN", "starting_structure": "a measured one from the Crystallography Open Database"}, "values": {"band_gap_by_G₀W₀_plus_r²SCAN's_shift_by_spin–orbit_coupling_in_eV": 2.21, "least_direct_gap_by_G₀W₀_plus_r²SCAN's_shift_by_spin–orbit_coupling_in_eV": 2.22, "excess_of_the_least_direct_gap_over_the_band_gap_by_G₀W₀_plus_r²SCAN's_shift_by_spin–orbit_coupling_in_eV": 0}, "notes_on_the_results": {"notes": ["Band gap in G₀W₀, with spin–orbit coupling: 2.21 eV, direct, at a point near k = (0.2, 0, −0.17). Other k-points, in another valley or along a flat band, lie so near an edge in energy that whether the gap is direct is too close to tell. Taken at face value, the conduction band is about as high at the zone-boundary point k = (0, 0, 0.5) as at a point near k = (0.2, 0, −0.17). Here k is in the reciprocal axes of the conventional cell. Without the coupling the band gap is 2.25 eV. The steps and the error that follow are of that gap.", "In r²SCAN, G₀W₀'s two edge states lie 1.44 eV apart. With bare exact exchange in place of r²SCAN's exchange and correlation they would lie 9.8 eV apart, so screening takes back 7.5 eV. The quasiparticles' weights Z are 0.70 at the top and 0.77 at the bottom.", "Convergence: 16 k-points, with the screening and the empty bands cut off at 100 eV, give an unconverged 1.82 eV between the final edge states. Extrapolating the mesh, from 8 and 16 points, changes that by −0.01 eV. The DFT code's own correction for the incomplete basis, taken from two further runs on that finer mesh, one without it and one with it and with the program's own choice of bands and screening cutoff, changes those states' separation by +0.43 eV. The numerical error is about ±0.25 eV, mostly from the basis. That error's share from the basis isn't measured for this crystal, but is taken as 40% of the correction, and at least 0.25 eV.", "The compact d levels of Cu converge very slowly with the basis in GW, so where they form a band edge, the gap rests on the DFT code's correction for that basis, and may be off by a few tenths of an eV."], "on_the_method": {"caveats": ["The compact d levels of Cu converge very slowly with the basis in GW, so where they form a band edge, the gap rests on the DFT code's correction for that basis, and may be off by a few tenths of an eV.", "The numerical error is about ±0.25 eV, mostly from the basis. That error's share from the basis isn't measured for this crystal, but is taken as 40% of the correction, and at least 0.25 eV."], "uncertainty_of_the_calculation": {"band gap": "0.25 eV"}}}, "run_times": {"this_calculation": ["G₀W₀@r²SCAN quasiparticle energies with their ground state, 2 runs (20 atoms, 1,003 bands, 100 eV screening cutoff): 35 s (8 k-points) and 1.8 min (16 k-points) on 16 vCPUs.", "G₀W₀@r²SCAN quasiparticle energies without the basis correction, with their ground state (20 atoms, 16 k-points, 1,003 bands, 100 eV screening cutoff): 52 s on 16 vCPUs (Intel Xeon).", "G₀W₀@r²SCAN quasiparticle energies with the basis correction, with their ground state (20 atoms, 16 k-points, 638 bands, 100 eV screening cutoff): 61 s on 16 vCPUs (Intel Xeon).", "r²SCAN single point with band energies, 2 runs (20 atoms, 24 k-points): 25 s (bands at 3 k-points) and 26 s (bands at 2 k-points) on 4 vCPUs (Intel Xeon).", "r²SCAN+SOC single point with band energies (20 atoms, 24 k-points, with a search for the band edges over many further k-points): 55 s on 16 vCPUs (Intel Xeon).", "Together these used 87 vCPU-minutes."]}}